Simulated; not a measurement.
{"formula": "MgV2Rh3", "space_group": "P4/mmm", "property": "plasma frequency and Fermi velocity", "method": {"name": "r²SCAN", "program": "The DFT code and BoltzTraP2 26.3.1", "known_error": "In our tests on 28 metals, its plasma frequencies missed the measured ones by 13% in the median and were mostly too high, most of all in the magnets Fe and FeSn, at 1.7 and 2.6 times the measured."}, "notes": ["BoltzTraP2 interpolated the bands from 312 irreducible k-points. The sums over the Fermi surface are at 300 K, without spin–orbit coupling. The plasma frequency is Drude's, unscreened. All electrons are taken to have one mean free path λ, which isn't calculated. Correlations that make electrons heavier are left out.", "These are the figures of the magnetic order that is given, and can change much with that order.", "The remaining notes are on the crystal's structure and ground state.", "r²SCAN can give a metal moments that are too large, or that the real one lacks, and can choose the wrong order."], "values": {"plasma_frequency_eV": 4.13, "rms_fermi_velocity_1e5_m_per_s": 3.73, "resistivity_times_mean_free_path_1e-16_ohm_m2": 11.7, "lowest_plasma_frequency_eV": 3.65, "highest_plasma_frequency_eV": 4.35, "resistivity_times_mean_free_path_along_best_axis_1e-16_ohm_m2": 10.4, "resistivity_times_mean_free_path_along_worst_axis_1e-16_ohm_m2": 15.7}, "structure": {"cell": {"a": 2.861, "c": 10.321}, "sites": [["Mg", "1a", 0, 0, 0], ["V", "2g", 0, 0, 0.3313], ["Rh", "1d", 0.5, 0.5, 0.5], ["Rh", "2h", 0.5, 0.5, 0.1804]], "relaxed_in": "r²SCAN", "starting_structure": "a calculated one from the Alexandria database"}, "ground_state": {"method": "r²SCAN", "program": "dft", "energy_above_hull_meV_per_atom": 38, "magnetic_order": "antiferromagnetic"}, "notes_on_the_results": {"notes": ["The plasma frequency is 4.35 eV in the ab plane and 3.65 along c, with a root mean square of 4.13. On their own k-mesh, these sums have 0.66 states per eV and atom at the Fermi level.", "The resistivity times λ is 10.4 × 10⁻¹⁶ Ω m² in the ab plane and 15.7 along c, with a harmonic mean of 11.7."]}, "run_times": {"this_property": ["r²SCAN single point with band energies, 5 runs (12 atoms, 576 k-points, spin-polarised): from 19 s (bands at 70 k-points) to 41 s (bands at 320 k-points) on 16 vCPUs (AMD EPYC), summing to 2.5 min.", "BoltzTraP2, band interpolation and Boltzmann transport, 3 runs (12 atoms, 32 bands): from 10 s (70 irreducible k-points) to 11 s (312 irreducible k-points) on 4 vCPUs (AMD EPYC), summing to 31 s.", "Together these used 42 vCPU-minutes."]}}